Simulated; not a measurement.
{"fragment": "CH2CHC", "formula": "C3H3", "face": "Ru(10-15)", "about": "Part of a network of reactions for the thermal atomic layer deposition of Ru on itself. The slab was cut from the crystal at rev-vdW-DF2's lattice (a = 2.711, c = 4.276 Å), and is 7.2 Å thick, with its lowest 50% of atoms held. It has narrow (0001) terraces, between steps of both close-packed sorts. In rev-vdW-DF2's tests of this slab with Cl, CO and an adatom, a finer k-mesh than the energies' moved an energy of adsorption by up to 0.01 eV (0.6%), a wider cell (where the site was the same) by 0.01 eV (0.6%), and more held layers by 0.13 eV (7.0%), where the percentages are of those energies' mean size.", "method": "Plane-wave PAW DFT. rev-vdW-DF2 made the structures and vibrations, from starts that learned potentials proposed, and r²SCAN+rVV10, optB88-vdW and RPBE are single points on those structures. optB88-vdW is close kin to rev-vdW-DF2, so their agreement shows little, and RPBE has no dispersion, so it binds large fragments too weakly. A star marks what is adsorbed. Each fragment is alone in its cell on a clean face, where a film that grows is crowded and rough. Energies are electronic, with no zero-point energy unless they say so. The slab is Ru80, with its lowest 40 atoms held, in a cell of 1.35 nm² by 22.5 Å, with a dipole correction. Its k-mesh is 2×2 shifted for structures and 3×3 for energies, which are extrapolated from a Gaussian smearing of 0.2 eV. Each energy had a search for lower electronic states. rev-vdW-DF2's also tested for a magnet, and the other methods have spin only where it found one. Free molecules and solids were relaxed in rev-vdW-DF2 too, in cells and meshes of their own, and each method has one cutoff for them and the slab. Atoms count as bonded within 1.22 times the sum of their covalent radii plus 0.1 Å, and hollows of different stacking aren't told apart. Wavenumbers are with the slab held still, so by the reduced mass the stretch of a bond to one of its atoms is too low, by up to about half where that atom is much the lighter.", "search": "The learned potential PET-MAD relaxed 48 starts, which were made by docking it at random sites. It then tried 32 changes to the lowest. Another learned potential relaxed 96 more starts. DFT relaxed 5 of the proposed structures.", "known_errors": ["Against 9 binding energies of H, O and small molecules on Ru, Rh and Ir, derived from measurements, the mean absolute error was 0.33 eV (29% of the mean size) in rev-vdW-DF2, 0.49 (43%) in r²SCAN+rVV10, 0.33 (29%) in optB88-vdW and 0.29 (25%) in RPBE. In rev-vdW-DF2, all of them were too strong. RPBE's error is mostly that of NH₃ and two alkanes, which it binds too weakly or not at all. In rev-vdW-DF2, 7 differences between them of over 0.2 eV (0.61 on average) were 25% off, and 100% had the right sign. So rev-vdW-DF2 missed our pass mark (0.2 eV and 25%, with differences under 50% off and 85% right in sign). Trends between faces are barely tested. No measured case had a halogen, a precursor or a large ligand, or was on Mo or a compound.", "A random 75 early fragments were searched again, about three times as hard and from another seed. In rev-vdW-DF2 that found a state over 0.1 eV lower (3% of a mean formation energy) in 6 of them, by at most 0.8 eV. The larger ones among them had had about 50 to 65 starts on PET-MAD, where later ones have 112."], "first_starts_that_became_something_else_on_PET-MAD": {"cyclo[CCH2CH]*": 1, "CHCH2C*": 1}, "formation_energy_eV": {"reaction": "3 CH4(g) → CH2CHC* + 4.5 H2(g)", "rev-vdW-DF2": 1.7, "r²SCAN+rVV10": 1.86, "optB88-vdW": 1.85, "RPBE": 2.95, "range": "1.25 eV, 60% of their mean size (0.16 eV without RPBE)", "signs": "agree"}, "in_rev-vdW-DF2": {"bonded": "C to 3 Ru; C to 1 Ru; C to 2 Ru; H to 1 Ru", "bonds_to_the_slab_Å": {"C1–Ru(s)": [1.99, 2.04, 2.08], "C2–Ru(s)": [2.4], "C4–Ru(s)": [2.19, 2.33], "H5–Ru(s)": [1.96]}, "own_bonds_Å": {"C1–C2": 1.44, "C2–H3": 1.09, "C2–C4": 1.45, "C4–H5": 1.15, "C4–H6": 1.1}, "bader_charge_e": -0.73, "bader_charges_e": {"C1": -0.51, "C2": -0.08, "H3": 0.06, "C4": -0.25, "H5": -0.0, "H6": 0.06}, "work_function_eV": {"clean": 4.87, "with_it": 4.63}, "d_band_centre_of_the_bonded_atoms_when_clean_eV": -1.45, "largest_move_of_a_slab_atom_Å": 0.14, "wavenumbers_cm-1": "177 256 287 339 404 473 587 665 803 941 1009 1061 1158 1310 1383 2409 3018 3035", "poses_and_their_eV_above_it_on_the_structures_mesh": [["C to 3 Ru; C to 1 Ru; C to 2 Ru; H to 1 Ru", 0.0], ["C to 3 Ru; C to 2 Ru; C to 1 Ru", 0.02], ["C to 4 Ru; C to 1 Ru (×2)", 0.29], ["C to 3 Ru; C to 1 Ru; C to 2 Ru; H to 1 Ru", 0.53]], "structure_Å": "C1 0.00 0.00 -0.01; C2 0.81 -0.54 1.04; H3 0.44 -1.42 1.59; C4 1.97 0.17 1.53; H5 1.81 1.30 1.63; H6 2.44 -0.18 2.46; Ru(s) 0.29 1.44 -1.43; Ru(s) 0.58 -1.34 -1.49; Ru(s) -1.88 -0.20 -0.64; Ru(s) 2.89 -0.99 -0.08; Ru(s) 2.63 1.68 -0.11"}, "run_times": ["a search for a fragment's poses with the learned potential PET-MAD (86 atoms): 213 s on 16 vCPUs (AMD EPYC).", "relaxations with a learned potential, and not DFT (86 atoms): 16 s on one shared H100.", "rev-vdW-DF2 relaxation of a slab, 6 runs (80 to 86 atoms): 45 to 222 s each on 16 vCPUs (AMD EPYC).", "rev-vdW-DF2 single point on a slab, with a search for lower electronic states, 3 runs (80 to 86 atoms): 29 to 407 s each on 16 vCPUs (AMD EPYC).", "r²SCAN+rVV10 single point on a slab, with a search for lower electronic states, 2 runs (80 to 86 atoms): 156 to 158 s each on 16 vCPUs (AMD EPYC).", "optB88-vdW single point on a slab, with a search for lower electronic states, 2 runs (80 to 86 atoms): 53 to 54 s each on 16 vCPUs (AMD EPYC).", "RPBE single point on a slab, with a search for lower electronic states, 2 runs (80 to 86 atoms): 37 to 58 s each on 16 vCPUs (AMD EPYC).", "rev-vdW-DF2 force constants of an adsorbate by finite differences in the DFT code (86 atoms): 660 s on 16 vCPUs (AMD EPYC)."]}